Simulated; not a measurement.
{"step": "SiH2N(CH3)2* → N(CH3)2* + SiH2*", "face": "NiSi(010)", "about": "Part of a network of reactions for the thermal atomic layer deposition of NiSi on itself. The slab was cut from the crystal at rev-vdW-DF2's lattice (a = 5.156, b = 3.364, c = 5.600 Å), and is 6.7 Å thick, with its lowest 40% of atoms held and Ni and Si outermost. In rev-vdW-DF2 its surface energy is 16% above that of the lowest face that was tried, (111), at chemical potentials midway between those of the film's equilibria with its two neighbouring solids. In rev-vdW-DF2's tests of this slab with Cl, CO and an adatom, a finer k-mesh than the energies' moved an energy of adsorption by up to 0.01 eV (0.9%), a wider cell (where the site was the same) by 0.05 eV (3.9%), and more held layers by 0.03 eV (2.3%), where the percentages are of those energies' mean size. Large adsorbates in the wide cell also shift the top atoms sideways, by up to 0.5 Å, which those tests don't cover. ", "method": "Plane-wave PAW DFT in our DFT code. rev-vdW-DF2 made the structures and vibrations, from starts that learned potentials proposed, and r²SCAN+rVV10, optB88-vdW and RPBE are single points on those structures. optB88-vdW is close kin to rev-vdW-DF2, so their agreement shows little, and RPBE has no dispersion, so it binds large fragments too weakly. A star marks what is adsorbed. Each fragment is alone in its cell on a clean face, where a film that grows is crowded and rough. Energies are electronic, with no zero-point energy unless they say so. The slab is Ni40Si40, with its lowest 32 atoms held, in a cell of 1.16 nm² by 22.5 Å, with a dipole correction. Its k-mesh is 2×2 shifted for structures and 3×3 shifted for energies, which are extrapolated from a Gaussian smearing of 0.2 eV. Each energy had a search for lower electronic states. rev-vdW-DF2's also tested for a magnet, and the other methods have spin only where it found one. Wavenumbers are with the slab held still, so by the reduced mass the stretch of a bond to one of its atoms is too low, by up to about half where that atom is much the lighter. Reactants and products are each at their lowest found, and apart, from runs that aren't among those timed here. Atoms count as bonded within 1.22 times the sum of their covalent radii plus 0.1 Å, and hollows of different stacking aren't told apart.", "search": "The learned potential PET-MAD began 18 scans and 40 guesses with the bonds half made, and refined the lowest, which it also tried at 24 other places. Another learned potential climbed from 32 copies of the lowest tops. DFT tried 2 of the lowest paths, and a lower one may exist. Moves between sites and conformers are taken to be faster than the step. One calculator jumped between all these structures, which is the likely cause of any warning on its trajectory's energy.", "known_errors": ["Against 15 barriers of small molecules on Ru, Rh, Ir and NiAl, derived from measurements (three are those of functionals that match molecular beams, one of them RPBE), the mean absolute error was 0.41 eV (46% of the mean size) in rev-vdW-DF2, 0.50 (55%) in r²SCAN+rVV10, 0.35 (39%) in optB88-vdW and 0.16 (18%) in RPBE. On average rev-vdW-DF2 put the 7 from the gas 0.56 eV (77%) too low, the 5 splittings on the surface 0.29 eV (31%) too low and the 3 recombinations 0.28 eV (22%) too high. In rev-vdW-DF2, 29 differences between them of over 0.2 eV (0.87 on average) were 58% off, and 86% had the right sign. So rev-vdW-DF2 missed our pass mark (0.2 eV and 25%, with differences under 50% off and 85% right in sign). RPBE met it. Trends between faces are barely tested. No measured case had a halogen, a precursor or a large ligand, or was on Mo or a silicide.", "A random 162 steps were searched again on PET-MAD alone, about three times as hard and from another seed. In rev-vdW-DF2 its top was over 0.1 eV lower (about 14% of a typical barrier) in 24, and that much higher in 11. Only 10 of the lower ones were converged saddles that lead to the products, and those were at most 0.5 eV lower.", "As a test of the program alone, VASP made r²SCAN+rVV10 single points on the same structures for 1099 steps of smaller fragments without spin. Its barriers differed from our DFT code's by a mean 0.004 eV (0.6% of their mean size), and by at most 0.03."], "outcome": "The top is a saddle that was converged on DFT's forces, with a negative curvature along its mode. DFT relaxations from its two sides gave the structures before and after it. Those could stop at 0.05 eV/Å, so either may be a shelf and no true minimum.", "top_above_the_reactants_eV": {"rev-vdW-DF2": 0.21, "r²SCAN+rVV10": 0.16, "optB88-vdW": 0.19, "RPBE": 0.19, "range": "0.05 eV, 27% of their mean size (0.05 eV without RPBE)"}, "reaction_energy_eV": {"rev-vdW-DF2": -0.11, "r²SCAN+rVV10": -0.22, "optB88-vdW": -0.13, "RPBE": -0.11, "range": "0.11 eV, 77% of their mean size (0.11 eV without RPBE)", "signs": "agree"}, "rates": {"about": "By transition-state theory, at kT/h over the highest in free energy of the top and the two sides, with no tunnelling, diffusion or count of equivalent paths. Where two fragments meet, a constant is per site, and is to be multiplied by both coverages. The adsorbate's atoms vibrate harmonically on a rigid slab, with imaginary modes and those under 50 cm⁻¹ raised to that, which understates the entropy of what is loosely bound.", "°C": [200, 300, 400], "forward": {"rev-vdW-DF2_zero_point_change_to_the_top_eV": -0.04, "rev-vdW-DF2_prefactor_over_the_top_at_300_°C_per_s": "8.5e+12", "log10_rate_constant_per_s": {"rev-vdW-DF2": [11.1, 11.4, 11.7], "r²SCAN+rVV10": [11.6, 11.9, 12.1], "optB88-vdW": [11.3, 11.6, 11.9], "RPBE": [11.3, 11.6, 11.8], "range": [0.5, 0.5, 0.4], "range_without_RPBE": [0.5, 0.5, 0.4]}}, "backward": {"rev-vdW-DF2_zero_point_change_to_the_top_eV": 0.0, "rev-vdW-DF2_prefactor_over_the_top_at_300_°C_per_s": "4.9e+12", "log10_rate_constant_per_s": {"rev-vdW-DF2": [9.2, 9.9, 10.3], "r²SCAN+rVV10": [8.6, 9.3, 9.8], "optB88-vdW": [9.2, 9.8, 10.3], "RPBE": [9.5, 10.0, 10.4], "range": [0.9, 0.7, 0.6], "range_without_RPBE": [0.6, 0.6, 0.5]}}}, "in_rev-vdW-DF2": {"apart": {"SiH2N(CH3)2*": "N to 1 Si; Si to 2 Ni and 1 Si; H to 1 Ni", "N(CH3)2*": "N to 2 Si", "SiH2*": "Si to 1 Ni and 2 Si; H to 1 Ni"}, "along_the_path": {"before": {"eV_against_the_top_on_the_structures_mesh": -0.17, "parting_N5–Si10_Å": 1.92, "bonded": "N to 1 Si; Si to 1 Ni and 1 Si; H to 1 Ni"}, "top": {"eV_against_the_top_on_the_structures_mesh": 0.0, "parting_N5–Si10_Å": 2.41, "bonded": "N to 1 Si; Si to 1 Ni and 2 Si; H to 1 Ni"}, "after": {"eV_against_the_top_on_the_structures_mesh": -0.2, "parting_N5–Si10_Å": 3.35, "bonded": "N to 1 Si; Si to 1 Ni and 2 Si; H to 1 Ni"}}, "at_the_top": {"bonds_to_the_slab_Å": {"N5–Si(s)": [1.85], "Si10–Si(s)": [2.34, 2.48], "Si10–Ni(s)": [2.41], "H12–Ni(s)": [1.61]}, "own_bonds_Å": {"C1–N5": 1.47, "N5–C6": 1.48, "Si10–H11": 1.5, "Si10–H12": 1.63}, "bader_charge_e": -0.49, "bader_charges_e": {"C1": 0.3, "N5": -1.36, "C6": 0.29, "Si10": 1.34}, "work_function_eV": {"clean": 5.01, "with_it": 4.35}, "d_band_centre_of_the_bonded_atoms_when_clean_eV": -1.77, "largest_move_of_a_slab_atom_Å": 0.21, "wavenumbers_cm-1": "154i 112 131 175 212 220 235 274 291 325 359 483 502 582 661 881 1009 1065 1098 1120 1190 1364 1371 1388 1397 1422 1426 1441 1497 2085 2834 2906 2926 2969 2972 2995", "structure_Å": "C1 0.00 0.00 2.41; H2 0.17 -0.57 3.34; H3 -0.01 1.08 2.65; H4 0.86 -0.18 1.74; N5 -1.26 -0.43 1.78; C6 -2.37 -0.21 2.74; H7 -3.32 -0.56 2.31; H8 -2.47 0.86 2.99; H9 -2.16 -0.77 3.67; Si10 -1.15 -2.82 1.46; H11 -0.94 -3.05 2.93; H12 -2.76 -2.60 1.54; Si(s) -1.66 0.21 0.09; Si(s) 0.56 -2.28 -0.04; Si(s) -1.52 -4.90 0.16; Ni(s) -3.08 -3.11 0.05"}}, "run_times": ["a search for a fragment's poses with the learned potential PET-MAD (92 atoms): 897 s on 16 vCPUs (Intel Xeon).", "a search for a step's saddles with the learned potential PET-MAD (92 atoms): 565 s on 16 vCPUs (AMD EPYC).", "rev-vdW-DF2 search for a saddle and its ends in our DFT code, with the learned potential PET-MAD choosing the steps (92 atoms): 758 s on 16 vCPUs (Intel Xeon).", "rev-vdW-DF2 relaxation of a slab in our DFT code (80 atoms): 40 s on 16 vCPUs (Intel Xeon).", "rev-vdW-DF2 single point on a slab in our DFT code, with a search for lower electronic states, 3 runs (80 to 92 atoms): 25 to 390 s each on 16 vCPUs (AMD EPYC, Intel Xeon).", "r²SCAN+rVV10 single point on a slab in our DFT code, with a search for lower electronic states, 2 runs (80 to 92 atoms): 201 to 243 s each on 16 vCPUs (AMD EPYC, Intel Xeon).", "optB88-vdW single point on a slab in our DFT code, with a search for lower electronic states, 2 runs (80 to 92 atoms): 48 to 77 s each on 16 vCPUs (AMD EPYC, Intel Xeon).", "RPBE single point on a slab in our DFT code, with a search for lower electronic states, 2 runs (80 to 92 atoms): 28 to 40 s each on 16 vCPUs (AMD EPYC).", "searches for saddles and their ends with a learned potential, and not DFT (92 atoms): 14 s on one shared H100.", "rev-vdW-DF2 force constants of an adsorbate by finite differences in our DFT code, 2 runs (92 atoms): 565 to 903 s each on 16 vCPUs (AMD EPYC, Intel Xeon)."]}